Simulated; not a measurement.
{"formula": "Na2Li2TiSe4", "space_group": "I-42m", "property": "effective masses", "method": {"name": "r²SCAN+rVV10 without spin–orbit coupling or phonons, as the bare bands' conductivity masses, averaged over each edge's carriers at 300 K", "program": "The DFT code and BoltzTraP2 26.3.1", "known_error": "In our tests against HSE06 with spin–orbit coupling, r²SCAN's mean masses were 8% off for the electrons of 12 semiconductors and 13% off for the holes of nine, which were mostly too light."}, "notes": ["A carrier's mass is the harmonic mean over directions.", "The distance to the next band is the least at one k-point, among the states within 0.1 eV of the edge.", "Coordinates of k are in the reciprocal axes of the conventional cell.", "The remaining notes are on the crystal's structure and ground state.", "The gap in r²SCAN+rVV10 is typically 20 to 30% too narrow, by our tests."], "values": {"electron_mass_mₑ": 2.7, "electron_masses_by_direction_mₑ": {"in the ab plane": 1.9, "along c": 14}, "electron_density_of_states_mass_mₑ": 3.8, "effective_density_of_conduction_states_at_300_K_per_cm3": 1.9e+20, "conduction_bottom_at": "zone-boundary point k = (0, 0, 1)", "distance_to_the_next_conduction_band_eV": 0.01, "hole_mass_mₑ": 2.7, "hole_masses_by_direction_mₑ": {"in the ab plane": 2.0, "along c": 7.2}, "hole_density_of_states_mass_mₑ": 9.2, "effective_density_of_valence_states_at_300_K_per_cm3": 7e+20, "valence_top_at": "zone-boundary point k = (0.5, 0.5, 0)", "distance_to_the_next_valence_band_eV": 0.0}, "structure": {"cell": {"a": 6.272, "c": 12.434}, "sites": [["Na", "4e", 0, 0, 0.2815], ["Li", "4c", 0, 0.5, 0], ["Ti", "2a", 0, 0, 0], ["Se", "8i", 0.2214, 0.2214, 0.1072]], "relaxed_in": "r²SCAN+rVV10", "starting_structure": "a calculated one, made by putting other elements into a structure from the Materials Project or the Crystallography Open Database and relaxing it with the learned potential PET-OMat"}, "ground_state": {"method": "r²SCAN+rVV10", "program": "dft", "energy_above_hull_meV_per_atom": 45, "magnetic_order": "none"}, "run_times": {"this_property": ["r²SCAN+rVV10 single point with band energies, 3 runs (9 atoms, 36 k-points): from 8 s (bands at 1 k-point) to 37 s (bands at 27 k-points) on 4 vCPUs (Intel Xeon), summing to 56 s.", "r²SCAN+rVV10 single point with band energies, 4 runs (9 atoms, 36 k-points): from 6 s (bands at 166 k-points) to 39 s (bands at 320 k-points) on 16 vCPUs, summing to 94 s.", "BoltzTraP2, band interpolation and Boltzmann transport (9 atoms, 5 bands, 417 irreducible k-points): 10 s on 4 vCPUs (AMD EPYC).", "Together these used 29 vCPU-minutes."]}}